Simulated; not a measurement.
{"formula": "Ac2AgOsO8", "space_group": "P-1", "property": "relaxed structure and formation energy", "method": {"name": "r²SCAN", "program": "dft", "known_error": "On oxides and halides in our tests, it missed measured formation enthalpies by 0.07 eV per atom and volumes by 1% on average."}, "notes": ["A learned potential took the relaxation's first steps, and DFT finished it. No distortion of lower symmetry was looked for, except any that an order of spins or orbitals brings, so the crystal may be unstable against one.", "The values with spin–orbit coupling rest on a further run, with no atom moved. All the others leave it out.", "The hull is built from a list of measured and predicted phases of these elements, in the same method. Most of those were relaxed by a learned potential and then loosely by DFT, which in a few left the potential's cell as it was.", "In our tests the cohesive energies of 22 transition metals missed by 0.4 eV per atom on average, and a compound carries its elements' errors in proportion.", "The states at the Fermi level are averaged over about 0.1 eV.", "A label such as O1 counts that element's sites, in the structure's order.", "The formation energy is relative to fcc Ag, fcc Ac, hcp Os and O₂ molecules.", "Our list of phases has no other structure of this formula, so none was compared.", "Actinium has no stable isotope, so this crystal is radioactive."], "caution": "Some of these results are doubtful; see the notes after them.", "structure": {"cell": {"a": 4.364, "b": 5.472, "c": 7.236, "alpha": 84.15, "beta": 87.24, "gamma": 84.68}, "sites": [["Ag", "1a", 0, 0, 0], ["Ac", "2i", 0.3024, 0.4856, 0.7572], ["Os", "1b", 0, 0, 0.5], ["O", "2i", 0.2026, 0.018, 0.7282], ["O", "2i", 0.2147, 0.2459, 0.3758], ["O", "2i", 0.2213, 0.6601, 0.0603], ["O", "2i", 0.2891, 0.7552, 0.4392]], "relaxed_in": "r²SCAN", "before_relaxation": {"source": "a calculated one from the Alexandria database", "space_group": "P-1", "cell": {"a": 4.404, "b": 5.523, "c": 7.356, "alpha": 83.51, "beta": 86.49, "gamma": 83.93}, "sites": [["Ag", "1a", 0, 0, 0], ["Ac", "2i", 0.308, 0.4878, 0.7602], ["Os", "1b", 0, 0, 0.5], ["O", "2i", 0.2031, 0.0258, 0.7243], ["O", "2i", 0.2147, 0.2409, 0.3676], ["O", "2i", 0.2217, 0.6545, 0.0611], ["O", "2i", 0.2943, 0.7483, 0.4445]]}}, "values": {"formation_energy_eV_per_atom": -2.016, "energy_above_hull_meV_per_atom": 18, "cohesive_energy_eV_per_atom": 5.41, "band_gap_eV": 0.0, "states_at_fermi_level_per_eV_per_atom": 0.19, "unenhanced_sommerfeld_coefficient_mJ_per_K2_per_mol_of_atoms": 0.44, "density_g_per_cm3": 8.55, "volume_Å3_per_atom": 14.25, "magnetic_order": "none", "formation_energy_with_spin_orbit_eV_per_atom": -2.015, "band_gap_with_spin_orbit_eV": 0.0, "states_at_fermi_level_with_spin_orbit_per_eV_per_atom": 0.2, "dimensions_of_bonding": 3, "is_polar": false, "nearest_neighbours_Å": {"Os–O": 1.83, "Ag–O": 2.03, "Ac–O": 2.48}, "neighbours": {"Ag": "4 O (2 at 2.03 and 2 at 2.11 Å) and 2 Ac at 3.37 Å [AgO₄ square]", "Ac": "10 O at 2.48 to 3.23 Å and 1 Ag at 3.37 Å [1 more O at 3.43 Å]", "Os": "6 O (2 at 1.83, 2 at 1.84 and 2 at 1.93 Å) [OsO₆ octahedron, angles 87 to 93°]", "O1": "1 Os at 1.93 Å, 1 Ag at 2.11 Å (Os–O–Ag 127°) and 2 Ac at 2.67 and 2.89 Å", "O2 and O4": "1 Os at 1.83 to 1.84 Å and 2 Ac at 2.58 to 2.76 Å", "O3": "1 Ag at 2.03 Å and 3 Ac (1 at 2.48, 1 at 2.54 and 1 at 2.73 Å)"}, "shortest_distances_of_other_pairs_Å": {"Ac–Os": 3.41, "Ag–Os": 3.62}, "lowest_mixture_of_other_formulas": [{"formula": "AcAgO3", "space_group": "Pbcm", "share_of_atoms": 0.417, "formation_energy_eV_per_atom": -1.987, "structure_is_from": "Alexandria"}, {"formula": "Ac3Os2O10", "space_group": "C2/m", "share_of_atoms": 0.417, "formation_energy_eV_per_atom": -2.552, "structure_is_by_analogy": true}, {"formula": "OsO4", "space_group": "C2/c", "share_of_atoms": 0.139, "formation_energy_eV_per_atom": -1.023, "structure_is_from": "the Materials Project"}, {"formula": "O2", "space_group": "C2/m", "share_of_atoms": 0.028, "formation_energy_eV_per_atom": -0.028, "structure_is_from": "the Materials Project"}], "energy_above_that_mixture_meV_per_atom": 18}, "notes_on_the_results": {"notes": ["Through its 4 O, Ag shares edges with 4 Ac, and corners with 2 Ac and 2 Os. Through its 10 O, Ac shares faces with 1 Ac and 1 Os, edges with 2 Ag, 5 Ac and 1 Os, and corners with 1 Ag, 2 Ac and 2 Os. Through its 6 O, Os shares faces with 2 Ac, edges with 2 Ac, and corners with 2 Ag and 4 Ac.", "No lower state came from starting with parallel or opposed spins.", "By the formula's charges, there are holes on its Ag or its anions, which r²SCAN may spread too far. So the real crystal may have moments or a gap, as most other salts with such holes do in our calculations."]}, "run_times": {"relaxation_and_ground_state": ["The learned potential PET-MAD, first guess at the structure, which DFT may not use (12 atoms): 15 s on 4 vCPUs (Intel Xeon).", "r²SCAN single point, 4 runs (12 atoms): from 46 s (120 k-points, light settings) to 76 s (60 k-points, spin-polarised) on 4 vCPUs (Intel Xeon), summing to 3.6 min.", "r²SCAN single point, 13 runs: from 21 s (12 atoms, 112 k-points, spin-polarised, light settings) to 82 s (24 atoms, 60 k-points, spin-polarised, light settings) on 16 vCPUs (Intel Xeon), summing to 11 min.", "r²SCAN relaxation (12 atoms, 240 k-points, 10 steps): 2.4 min on 16 vCPUs (Intel Xeon).", "r²SCAN single point with band energies (12 atoms, 252 k-points, bands at 679 k-points): 79 s on 16 vCPUs (Intel Xeon).", "r²SCAN single point with density of states (12 atoms, 112 k-points, 896-point k-mesh for the density of states): 44 s on 16 vCPUs (Intel Xeon).", "r²SCAN+SOC single point with density of states (12 atoms, 112 k-points, 896-point k-mesh for the density of states): 6.6 min on 16 vCPUs (Intel Xeon).", "Together these used 6.1 vCPU-hours."]}}